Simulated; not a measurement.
{"formula": "La8RhGa2", "space_group": "C2/m", "property": "optical response and colour of a metal", "method": {"name": "r²SCAN", "program": "dft", "known_error": "In our tests on 21 metals, its reflectance near 633 nm missed the measured one by 4 percentage points in the median, but by 19 to 28 in copper, TiN and AuAl₂, and in an earlier test by 38 in VN."}, "notes": ["The spectrum is that of independent particles, without local fields or spin–orbit coupling. The free electrons' damping isn't calculated, but taken as 0.1 eV. The transitions between bands are smeared by 0.1 eV, and their lifetimes, which would smooth peaks and dips, are left out.", "A reflectance is a flat surface's at normal incidence, and the colour is that of its mirror reflection in daylight. They and ε are means over polarisations. The film is free-standing and has that mean ε, and the sunlight is AM1.5G. The sphere is far smaller than the wavelength, and a value for a range is a mean over photon energy.", "r²SCAN misplaces the f levels of La, so the transitions from or to them are unreliable.", "The lowest plasmon is taken as the first energy at which ε₁ rises through zero with an ε₂ under 2, or under 5 if that zero is sharp. The strongest peak of energy loss can lie far higher. Over 8 eV ε₁ often grazes zero, so the plasmon can be many eV wide, and another zero could have counted. Its energy hasn't been tested against measurement."], "structure": {"cell": {"a": 19.347, "b": 5.17, "c": 6.885, "beta": 105.45}, "sites": [["La", "4i", 0.0897, 0, 0.4353], ["La", "4i", 0.1562, 0, 0.9586], ["La", "4i", 0.2866, 0, 0.714], ["La", "4i", 0.4804, 0, 0.2034], ["Rh", "2a", 0, 0, 0], ["Ga", "4i", 0.3193, 0, 0.2822]], "relaxed_in": "r²SCAN", "starting_structure": "a calculated one from the Alexandria database"}, "values": {"unscreened_plasma_energy_of_free_electrons_eV": 2.22, "least_unscreened_plasma_energy_over_polarisations_eV": 2.13, "polarisation_of_plasmon_and_onset": "none, as they are those of the mean ε", "lowest_plasmon_eV": 10.78, "interband_onset_eV": null, "reflectance_percent": {"450 nm": 60, "550 nm": 63, "633 nm": 63, "650 nm": 63}, "permittivity_at_633_nm": {"ε1": -6.6, "ε2": 26}, "interband_ε2": {"0.5 eV": 91, "0.75 eV": 54, "1 eV": 44, "1.25 eV": 39, "1.5 eV": 35, "2 eV": 25, "3 eV": 14, "5 eV": 5.0}, "plasmonic_quality_−ε1/ε2_at_633_nm": 0.25, "colour_CIELAB": {"L*": 83, "a*": 0, "b*": 2, "C*": 2}, "sunlight_absorbed_by_an_opaque_piece_percent": 36, "daylight_through_a_10_nm_film_percent": 19, "width_of_hyperbolic_range_eV": 0.0, "absorption_of_a_small_sphere_in_water_um2_per_um3": {"400 to 700 nm": 14, "700 to 1350 nm": 3.9}, "mean_interband_ε2_from_800_to_2500_nm": 49}, "ground_state": {"method": "r²SCAN", "program": "dft", "energy_above_hull_meV_per_atom": 39, "magnetic_order": "none"}, "notes_on_the_results": {"notes": ["The free electrons' plasma energy is 2.22 eV (2.3 at 21° from c, 2.2 along b and 2.1 at 36° from a). The mean ε₁ first rises through zero at 0.26 eV, but with an ε₂ of 163 that is too damped to count as a plasmon. The lowest zero that is sharp, or has little loss, is the plasmon at 10.78 eV.", "The mean ε₂ of the transitions between bands is already over 1 at 0.3 eV, the lowest energy that is looked at, so no onset is given. A clear window, in which it stays under 1 just above the plasmon, is looked for only where the plasmon lies under 5 eV.", "At 633 nm, depending on the polarisation, the reflectance runs from 61 to 64%, a contrast of 3 points.", "The absorption of a small sphere of it in water has no strong, clear peak between 0.5 and 5 eV, but rises to 106 μm² per μm³ by 5 eV. The sphere's plasmon needs ε₁ near −3.5 and a small ε₂.", "From 0.59 eV to 1.53 eV, ε₁ is negative for one polarisation and positive for another, and that is the widest of several such stretches. But to count as hyperbolic it has to be larger in size than ε₂ in both, and no such range is 0.05 eV wide. Within that stretch it comes nearest at 1.21 eV, where ε is −9.9 + 41i at 28° from c and 8.9 + 37i along b."]}, "run_times": {"this_property": ["r²SCAN single point with independent-particle optics (11 atoms, 200 k-points, 100-point k-mesh for the optics, 258 bands, k·p interpolation between the k-points): 71 s on 16 vCPUs (AMD EPYC)."]}}